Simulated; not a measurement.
{"formula": "K3RhO3", "space_group": "P-1", "property": "magnetic ground state among collinear orders", "method": {"name": "r²SCAN", "program": "dft", "known_error": "On insulators without a U in our tests, it told rightly whether a magnet has a net moment or is an antiferromagnet in 124 of 135, missed measured ordered moments by 0.4 μB on average, and gave an order to 9 of 22 that really have none. Its competing phases and elements may have used any of our builds. Put on one zero, their energies agreed within 0.13 meV per atom in nine of ten, but about one magnetic run in fifty ended in another state."}, "notes": ["In our tests on compounds of Rh, Ir, Pd, Pt or Au with oxygen or a halogen, the gap in r²SCAN was typically 30 to 50% narrower than HSE06's, which may itself be too wide."], "caution": "Some of these results are doubtful; see the notes after them.", "structure": {"cell": {"a": 6.172, "b": 6.405, "c": 7.314, "alpha": 83.81, "beta": 101.08, "gamma": 100.96}, "sites": [["K", "2i", 0.2688, 0.1784, 0.4549], ["K", "2i", 0.2618, 0.1835, 0.9464], ["K", "2i", 0.2465, 0.6368, 0.2344], ["Rh", "2i", 0.2766, 0.7381, 0.7529], ["O", "2i", 0.0338, 0.7469, 0.8621], ["O", "2i", 0.3294, 0.5016, 0.6607], ["O", "2i", 0.4906, 0.98, 0.7505]], "relaxed_in": "r²SCAN", "starting_structure": "a calculated one from the Open Quantum Materials Database"}, "values": {"magnetic_order": "none", "kind_of_order_is_decided_in_this_method": true, "net_moment_μB_per_formula_unit": 0.0}, "ground_state": {"method": "r²SCAN", "program": "dft", "energy_above_hull_meV_per_atom": 51}, "notes_on_the_results": {"notes": ["The crystal's relaxation moved far from the starting structure.", "Started from a learned potential's guess instead, DFT relaxes the crystal into another form, with space group Cmcm and 19.43 Å³ per atom, which is 34 meV per atom lower, and which the energy above the hull doesn't count.", "No moments survive from a start with parallel spins."]}}